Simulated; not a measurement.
{"formula": "SrPd2Al", "space_group": "R-3m", "property": "relaxed structure and formation energy", "method": {"name": "r²SCAN", "program": "dft", "known_error": "On alloys and other crystals with few anions or none in our tests, it missed measured formation enthalpies by 0.05 eV per atom and volumes by 1.5% on average. Its competing phases and elements may have used any of our builds. Put on one zero, their energies agreed within 0.13 meV per atom in nine of ten, but about one magnetic run in fifty ended in another state."}, "notes": ["A learned potential took the relaxation's first steps, and DFT finished it. No distortion of lower symmetry was looked for, except any that an order of spins or orbitals brings, so the crystal may be unstable against one.", "The hull is built from a list of measured and predicted phases of these elements, in the same method. Most of those were relaxed by a learned potential and then loosely by DFT, which in a few left the potential's cell as it was.", "In our tests the cohesive energies of 22 transition metals missed by 0.4 eV per atom on average, and a compound carries its elements' errors in proportion.", "The states at the Fermi level are averaged over about 0.1 eV.", "The formation energy is relative to fcc Sr (ferromagnetic in r²SCAN, unlike the real metal; the moments lower that metal by about 8 meV per Sr atom), fcc Pd (ferromagnetic in r²SCAN, unlike the real metal; the moments lower that metal by about 10 meV per Pd atom) and fcc Al."], "structure": {"cell": {"a": 4.354, "c": 16.156}, "sites": [["Sr", "3a", 0, 0, 0], ["Pd", "6c", 0, 0, 0.1996], ["Al", "3b", 0, 0, 0.5]], "relaxed_in": "r²SCAN", "before_relaxation": {"source": "a calculated one from the Alexandria database", "space_group": "R-3m", "cell": {"a": 4.415, "c": 15.997}, "sites": [["Sr", "3a", 0, 0, 0], ["Pd", "6c", 0, 0, 0.1994], ["Al", "3b", 0, 0, 0.5]]}}, "values": {"formation_energy_eV_per_atom": -0.769, "energy_above_hull_meV_per_atom": 26, "cohesive_energy_eV_per_atom": 4.17, "band_gap_eV": 0.0, "states_at_fermi_level_per_eV_per_atom": 0.41, "unenhanced_sommerfeld_coefficient_mJ_per_K2_per_mol_of_atoms": 0.96, "density_g_per_cm3": 6.15, "volume_Å3_per_atom": 22.11, "magnetic_order": "none", "dimensions_of_bonding": 3, "is_polar": false, "nearest_neighbours_Å": {"Pd–Al": 2.57, "Sr–Pd": 3.22}, "neighbours": {"Sr": "8 Pd (2 at 3.22 and 6 at 3.31 Å) and 6 Al at 3.68 Å", "Pd": "3 Al at 2.57 Å, 3 Pd at 2.73 Å and 4 Sr (1 at 3.22 and 3 at 3.31 Å)", "Al": "6 Pd at 2.57 Å and 6 Sr at 3.68 Å [distorted icosahedron]"}, "lowest_mixture_of_other_formulas": [{"formula": "SrPd3Al2", "space_group": "P6/mmm", "share_of_atoms": 0.75, "formation_energy_eV_per_atom": -0.858, "structure_is_by_analogy": true}, {"formula": "SrPd", "space_group": "Cmcm", "share_of_atoms": 0.25, "formation_energy_eV_per_atom": -0.606, "structure_is_from": "the Materials Project"}], "energy_above_that_mixture_meV_per_atom": 26}, "notes_on_the_results": {"notes": ["Another structure of this formula, one from Alexandria in space group Pmmn, lies 16 meV per atom below the crystal. That structure has a formation energy of −0.785 eV per atom and 22.0 Å³ per atom, and is listed with 8 atoms in its primitive cell. On its own mesh of k-points, that structure's gap is zero in r²SCAN.", "No lower state came from starting with parallel spins."]}, "run_times": {"relaxation_and_ground_state": ["The learned potential PET-MAD, first guess at the structure, which DFT may not use (4 atoms): 15 s on 4 vCPUs (Intel Xeon).", "r²SCAN single point, 4 runs (4 atoms): from 8 s (432 k-points, spin-polarised, light settings) to 16 s (432 k-points, light settings) on 4 vCPUs (Intel Xeon), summing to 41 s.", "r²SCAN relaxation (4 atoms, 500 k-points, 5 steps): 24 s on 4 vCPUs (Intel Xeon).", "r²SCAN relaxation (4 atoms, 2,560 k-points, 7 steps): 7 s on 16 vCPUs (AMD EPYC).", "r²SCAN single point with band energies (4 atoms, 675 k-points, bands at 264 k-points): 24 s on 4 vCPUs (Intel Xeon).", "Together these used 8.8 vCPU-minutes."]}}